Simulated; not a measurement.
{"formula": "Ca3Fe3SbSi2O14", "space_group": "P321", "property": "electric field gradients and quadrupole couplings", "method": {"name": "r²SCAN+U (U = 2.5 eV on Fe)", "program": "dft", "known_error": "In our tests on 74 crystals, none a known magnet or with a U, 83 quadrupole couplings lay typically 10% from the measured ones, but small ones can be far off, and in four salts with nearly degenerate d orbitals Fe's Mössbauer splittings were mostly 1.6 to 3 times too large."}, "notes": ["The gradients are for atoms at rest. Vzz is the tensor's principal value of largest size. A coupling is the size of eQVzz/h, for the isotope's tabulated quadrupole moment Q (Stone, IAEA, INDC(NDS)-0833, 2021). A site's number counts its element's sites in the structure's order.", "Spin–orbit coupling is left out, which can move the gradients at and beside Sb. In our tests it moved some heavy elements' by next to nothing, and Bi's in Bi₂Se₃ by over half.", "The gradients are those of the magnetic state, whose order, uneven filling of the orbitals or slight distortion can give a site a gradient or an asymmetry that the structure's symmetry forbids. Where it makes a site's atoms differ, the largest is given. An NQR line leaves out the hyperfine field of that order, which would split it.", "The remaining notes are on the crystal's structure and ground state.", "In our tests on oxides, the gap in r²SCAN with a U missed measured ones by 0.5 eV on average, and was about as often too wide as too narrow.", "r²SCAN+U can choose the wrong magnetic order, or give one to a crystal that really has none."], "caution": "Some of these results are doubtful; see the notes after them.", "structure": {"cell": {"a": 8.125, "c": 5.078}, "sites": [["Ca", "3e", 0.4268, 0, 0], ["Fe", "3f", 0.7499, 0, 0.5], ["Sb", "1a", 0, 0, 0], ["Si", "2d", "1/3", "2/3", 0.4467], ["O", "2d", "1/3", "2/3", 0.762], ["O", "6g", 0.0784, 0.2227, 0.7673], ["O", "6g", 0.1548, 0.6766, 0.3099]], "relaxed_in": "r²SCAN+U (U = 2.5 eV on Fe)", "starting_structure": "a calculated one from the Materials Cloud three-dimensional crystals database, as copied in the data set Massive Atomic Diversity"}, "values": {"sites": {"Ca": {"Vzz_1e21_V_per_m2": -1.97, "asymmetry": 0.84, "isotope": "43Ca", "quadrupole_coupling_size_MHz": 1.94, "highest_NQR_line_MHz": 0.385}, "Fe": {"Vzz_1e21_V_per_m2": -5.76, "asymmetry": 0.4}, "Sb": {"Vzz_1e21_V_per_m2": -3.57, "asymmetry": 0.03, "Vzz_axis": "along c", "isotope": "121Sb", "quadrupole_coupling_size_MHz": 46.9, "highest_NQR_line_MHz": 14.1}, "Si": {"Vzz_1e21_V_per_m2": -3.06, "asymmetry": 0.0}, "O1": {"Vzz_1e21_V_per_m2": 3.65, "asymmetry": 0.0, "isotope": "17O", "quadrupole_coupling_size_MHz": 2.26, "highest_NQR_line_MHz": 0.678}, "O2": {"Vzz_1e21_V_per_m2": 6.57, "asymmetry": 0.45, "isotope": "17O", "quadrupole_coupling_size_MHz": 4.07, "highest_NQR_line_MHz": 1.18}, "O3": {"Vzz_1e21_V_per_m2": 4.27, "asymmetry": 0.66, "isotope": "17O", "quadrupole_coupling_size_MHz": 2.64, "highest_NQR_line_MHz": 0.74}}}, "ground_state": {"method": "r²SCAN+U", "program": "dft", "energy_above_hull_meV_per_atom": 42, "magnetic_order": "ferrimagnetic", "kind_of_order_is_decided_in_this_method": false}, "notes_on_the_results": {"notes": ["By Löwdin's projections, Sb's p orbital along the axis of Vzz holds 0.62 electrons, and the two across it 0.59 each on average. These counts move charge from anions to cations, so they compare only between sites with like neighbours, and to about 0.03 electron. In our tests an imbalance of under 0.2 electron followed the gradient poorly.", "Where the asymmetry is near 1, Vzz's sign and axis say little.", "The remaining notes are on the crystal's structure and ground state.", "The magnetic order is undecided, since most of the net moment is that of Fe spins, alone or in chains or layers, on which the other spins' couplings largely cancel, and no order was obtained that differs only in that these alternate.", "A non-collinear magnetic order, of which none was calculated, is likely to be lower."]}, "run_times": {"this_property": ["r²SCAN+U single point with electric field gradients (23 atoms, 200 k-points, spin-polarised): 64 s on 16 vCPUs (AMD EPYC).", "r²SCAN+U single point (23 atoms, 200 k-points, spin-polarised): 90 s on 16 vCPUs (AMD EPYC).", "Together these used 41 vCPU-minutes."]}}